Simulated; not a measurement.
{"property": "XPS core-level shifts at a defect", "host": "crystalline InGaZnO₄, with Ga and Zn ordered in rows", "formula": "InGaZnO4", "space_group": "P2/m", "defect": "Re on a site of Ga", "symbol": "Re_Ga(+4)", "charge": 4, "series": ["Core-level shifts of the host's atoms around a guest on a site of Ga in crystalline InGaZnO₄, with Ga and Zn ordered in rows"], "method": "Every value is calculated by DFT, and not measured, in the plane-wave PAW program VASP 6.6.1. The cell has 168 sites, on a lattice from r²SCAN in our DFT code, with one mean-value k-point, a cutoff of 410 eV, a finer grid for the density than usual and the PAW files Ga_d_GW, In_d, O, Re_pv and Zn. The start is the lowest state of this charge in an earlier search of many sites, shapes and spins, in r²SCAN and HSE06. Its relaxation is in the meta-GGA r²SCAN, as a closed shell. That state's bonds, charges and core levels are used to choose at most three atoms, within 5.5 Å of the defect. On that structure, r²SCAN, the screened hybrid HSE06 and the GGA PBEsol give each one's binding energy as the difference of two total energies (ΔSCF), without and with a whole core hole. Its electron leaves the cell, the valence electrons relax, and the atoms and the other core electrons are held. The hole has no spin, and there is no spin–orbit coupling. Such an energy holds a constant of the PAW file, so only its shift is given, from a reference in the same supercell. Our own code aligns each cell with the perfect one by its far atoms' core levels, and takes out the potential of a charged defect's images, as Kumagai and Oba's point charges (Phys. Rev. B 89, 195205) in the crystal's calculated static permittivity. Bader charges are from critic2, with the smooth valence density summed in the whole density's basins, so they can differ from all-electron ones. The warm-ups start from neutral atoms' density, which in a charged cell draws a harmless warning from VASP's mixer (BRMIX).", "definitions": "A positive shift is to a higher binding energy. It's that between two peaks of one sample, with one Fermi level, in the limit of few defects. A defect that moves the Fermi level also moves all the peaks together, which isn't counted. A charged defect's own potential is counted, with no screening by free carriers or by a nearby defect of the other sign. The initial-state part is from the Kohn–Sham core level in the ground state, and the screening part is the rest, which is negative where the electrons screen the hole better than at the reference. The final state is the one that an SCF with a closed shell reached, and there are no satellites, widths or intensities. Few atoms lie beside a dilute defect, so a shift doesn't show that its peak could be seen. A small v is a vacancy.", "lab_check": "This method missed its lab check, whose mark was a mean miss of 25%. On 36 shifts of a host's atom with one or two known bonds changed, r²SCAN's mean miss was 0.63 eV, or 56% of the measured shifts' mean size (59% in HSE06 and 52% in PBEsol). Of the 34 that were measured at 0.3 eV or more, it gave 33 the right sign and 1 almost no shift, but it gave the smaller shift of Si–H in silicon the wrong sign. All are lines of O, C, Si, Ge or As, so no metal's line was checked, and none was measured at a lone defect in a bulk crystal. They are of the same bond at a surface, at an interface or in a film, where its strain, screening and charge differ. Our shift was too large in 13 of the 14 where our defect was charged (mostly O–H), and too small in 15 of the 22 where it was neutral. On 6 shifts between two forms of a guest, mostly in heavily doped or implanted samples, r²SCAN's mean miss was 2.55 eV (89%), with every sign right. Most of that miss is from two shifts in SiO₂ between forms of opposite charge, which it made about 2.5 times too large.", "known_error": "In our tests in r²SCAN, a cell about twice as large moved 35 shifts at 16 charged defects by a mean 0.02 eV (1.5% of their mean size) and at most 0.08, and 12 shifts at 6 neutral ones by a mean 0.04 eV (6%) and at most 0.15, at a deep defect in silicon. A cutoff of 600 eV with harder PAW files for the light elements moved 20 shifts by a mean 0.01 eV (0.7%). Like atoms' core levels in the perfect cells differ by up to 0.04 eV, and mostly by under 0.01, so a shift of under 0.1 eV means little. Searching 47 defects again, with three times the random moves, found a state that was over 0.1 eV lower at 5 of their 154 stable charges (3%), all in oxides.", "notes": ["Re's own line isn't given, as this defect is the reference for Re's other forms in this crystal."], "lines": [{"line": "O 1s", "atom": "O2", "which": "the O whose bonds the defect changes most, or one of several such, which is on or near a site of its own, 1.8 Å from the nearest part of the defect", "neighbours_in_r²SCAN": "1 Re at 1.76 Å and 2 Zn at 2.17 Å", "Bader_charge_in_r²SCAN_e": -0.96, "against": "the line of O on the same kind of site in the perfect crystal", "no_value": {"r²SCAN": "With the core hole, the far atoms feel about half of the usual charge or less, by a rough test of ours. So unless a filled defect level is only polarised, the valence band may have given the defect much of an electron, leaving a hole spread over the cell, whose energy this cell can't give."}}, {"line": "In 3d", "atom": "In17", "which": "the In whose bonds the defect changes most, or one of several such, which is on or near a site of its own, 3.8 Å from the nearest part of the defect", "neighbours_in_r²SCAN": "6 O at 2.12 to 2.53 Å", "Bader_charge_in_r²SCAN_e": 1.94, "against": "the line of In on the same kind of site in the perfect crystal", "shift_eV": {"r²SCAN": 1.26, "HSE06": 1.31, "PBEsol": 1.23}, "shift_from_the_mean_line_of_all_its_sites_eV": {"r²SCAN": 1.24, "HSE06": 1.28, "PBEsol": 1.21}, "agreement_between_methods": "The three methods agree on the sign. They span 0.08 eV, or 6% of their mean size.", "parts_in_r²SCAN_eV": {"initial_state": 1.32, "screening": -0.06}, "alignment_and_images_included_in_r²SCAN_eV": 1.06, "reference_sites_in_r²SCAN": [{"is_this_atom's": true, "share": 0.5, "neighbours": "6 O at 2.17 to 2.23 Å", "Bader_charge_e": 1.94, "shift_from_the_mean_eV": -0.03}, {"share": 0.5, "neighbours": "6 O at 2.15 to 2.21 Å", "Bader_charge_e": 1.94, "shift_from_the_mean_eV": 0.03}]}, {"line": "Zn 2p", "atom": "Zn8", "which": "of the Zn at and around the defect, the one with the largest initial-state shift, which is on or near a site of its own, 3.4 Å from the nearest part of the defect", "neighbours_in_r²SCAN": "4 O at 1.90 to 2.13 Å", "Bader_charge_in_r²SCAN_e": 1.32, "against": "the line of Zn in the perfect crystal", "shift_eV": {"r²SCAN": 1.6, "HSE06": 1.68, "PBEsol": 1.52}, "agreement_between_methods": "The three methods agree on the sign. They span 0.16 eV, or 10% of their mean size.", "parts_in_r²SCAN_eV": {"initial_state": 1.77, "screening": -0.17}, "alignment_and_images_included_in_r²SCAN_eV": 1.07, "reference_sites_in_r²SCAN": [{"neighbours": "5 O at 1.97 to 2.34 Å", "Bader_charge_e": 1.33}]}], "structure_in_r²SCAN": {"shape": "One Re lies on a 5-fold site of Ga, with 5 O at 1.76 to 2.07 Å.", "largest_force_eV_per_Å": 0.04, "nearest_and_most_shifted_atoms": {"columns": "atom, x, y and z (Å from the defect's middle), Bader charge (e), and initial-state shift (eV; Ga 2p, In 3d, O 1s and Zn 2p) from its own site in the perfect crystal, or for one of the defect's own atoms from its reference", "rows": ["Re1 0.000 0.000 0.000 +2.85 –", "O2 1.519 0.891 -0.081 -0.96 +3.98", "O3 -1.527 0.905 -0.185 -1.00 +3.78", "O4 0.015 -1.779 -0.176 -1.01 +3.75", "O5 -0.055 -0.034 1.809 -1.03 +3.41", "O6 0.078 0.039 -2.068 -1.24 +2.49", "Ga7 1.658 0.959 -2.730 +1.90 +1.64", "Zn8 -1.732 0.950 -2.741 +1.32 +1.77", "Zn9 -0.036 -1.983 -2.736 +1.32 +1.76", "Ga10 1.783 -2.966 -0.024 +1.93 +1.59", "Zn11 3.465 -0.051 0.078 +1.35 +1.67", "Ga12 -1.670 3.041 -0.046 +1.92 +1.60", "Zn13 -3.471 -0.093 0.038 +1.33 +1.57", "Zn14 1.691 3.048 0.078 +1.35 +1.67", "Zn15 -1.808 -2.998 0.054 +1.33 +1.59", "O16 -1.648 2.798 1.838 -1.28 +1.26", "In17 1.765 1.021 3.206 +1.94 +1.32"]}, "primitive_cell_Å": ["6.6346 0.0248 0.0275", "-1.6479 2.8543 0.0000", "1.6985 0.9806 8.6074"], "supercell_matrix": [[-2, -3, 1], [0, 3, -1], [-1, -3, -1]], "nearest_image_Å": 13.2}, "run_times": ["r²SCAN relaxation in VASP, with core levels and a triplet's single point (168 atoms): 3,809 s on 16 vCPUs (AMD EPYC).", "r²SCAN relaxation of the perfect cell in VASP, with core levels (168 atoms): 1,183 s on 16 vCPUs (AMD EPYC).", "r²SCAN single point in VASP, and its Bader charges in critic2, 2 runs (168 atoms): 760 to 1,629 s each on 16 vCPUs (AMD EPYC).", "r²SCAN single points without a core hole and with each, in VASP, from a semilocal warm-up, 4 runs (168 atoms): 1,094 to 5,535 s each on 16 vCPUs (AMD EPYC).", "HSE06 single point without a core hole, in VASP, from a semilocal warm-up, 2 runs (168 atoms): 2,718 to 3,777 s each on 16 vCPUs (AMD EPYC).", "HSE06 single point with a core hole, in VASP, from a semilocal warm-up, 5 runs (168 atoms): 2,913 to 3,736 s each on 16 vCPUs (AMD EPYC, Intel Xeon).", "PBEsol single points without a core hole and with each, in VASP, from a semilocal warm-up, 3 runs (168 atoms): 609 to 4,783 s each on 16 vCPUs (AMD EPYC).", "PBEsol single point without a core hole, in VASP, from a semilocal warm-up (168 atoms): 293 s on 16 vCPUs (AMD EPYC)."]}